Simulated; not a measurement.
{"formula": "LaTc4Ge2", "space_group": "Cmmm", "property": "orbital make-up of the electronic states", "method": {"name": "r²SCAN, with Löwdin's projections of the states", "program": "our DFT code", "known_error": "In our tests on 61 crystals, our DFT code and VASP agreed within 0.05 eV on a centre and 1 point on a share nine times in ten, but another choice of orbitals often changes a share by 10 to 60% of itself, and typically moves a centre by 0.1 eV, or by 0.3 for an early metal's d and 0.7 for a metal's p."}, "notes": ["Our DFT code projects the states on free atoms' orbitals, made orthogonal by Löwdin's method, and our own script averages over energy, so counts and shares are approximate.", "A shell's centre is the mean energy of the middle 80% of its filled states, over all its element's atoms, and its marks are the means around their 10% and 90% points. Its count includes its share of the bonds, so a formally empty shell has one too.", "Energies are from the Fermi level, and states are counted down to −12 eV, or −17 for La 5d, Ge 4s and Ge 4p. A shell may have gaps between its marks, so its centre is a mean and needn't be a level. Weight in a distant band can pull a mark far out, and the centre too.", "Densities of states are of both spins, and are converged to about 5%, except beside narrow peaks and in dips. Those at the Fermi level are averaged over about 0.1 eV, so beside a steep edge they take in its tail.", "The rest of the states lies in shells that aren't named, such as most elements' outer s, or in no orbital, as between the atoms. Most metals' empty p shells aren't projected on, so their neighbours' counts and shares take in part of that weight.", "The d shell of La is wide enough to take in part of the neighbours' states, so its weight in the filled states and at the Fermi level can be too high.", "The f shell of La is empty in the free atom, so its count is mixed in from other states, and its weight in the filled states and at the Fermi level depends much on the projection."], "structure": {"cell": {"a": 4.191, "b": 14.357, "c": 4.164}, "sites": [["La", "2a", 0, 0, 0], ["Tc", "4i", 0, 0.2995, 0], ["Tc", "4j", 0, 0.1989, 0.5], ["Ge", "4j", 0, 0.4086, 0.5]], "relaxed_in": "r²SCAN", "starting_structure": "a calculated one from the Open Quantum Materials Database"}, "values": {"filled_shells": {"La 5d": {"electrons_per_atom": 2.2, "centre_eV": -2.41, "lower_mark_eV": -7.6, "upper_mark_eV": -0.5}, "La 4f": {"electrons_per_atom": 0.2, "centre_eV": -1.5, "lower_mark_eV": -4.8, "upper_mark_eV": -0.2}, "Tc 4d": {"electrons_per_atom": 6.0, "centre_eV": -2.64, "lower_mark_eV": -4.7, "upper_mark_eV": -0.7}, "Ge 4s": {"electrons_per_atom": 1.3, "centre_eV": -8.93, "lower_mark_eV": -10.1, "upper_mark_eV": -4.6}, "Ge 4p": {"electrons_per_atom": 2.9, "centre_eV": -3.0, "lower_mark_eV": -6.1, "upper_mark_eV": -0.8}}, "states_at_the_fermi_level_per_eV_per_atom": 0.52, "mean_states_per_eV_per_atom_in_ranges_from_the_fermi_level": {"−1.5 to 0 eV": 0.93, "−0.3 to 0 eV": 0.72, "0 to 0.3 eV": 0.44, "0 to 1.5 eV": 0.49}, "shares_at_the_fermi_level_percent": {"Tc 4d": 70, "Ge 4p": 11, "La 5d": 7, "La 4f": 2, "Ge 4s": 1, "the rest": 8}, "states_at_the_fermi_level_per_eV_per_atom_of_its_element": {"La 5d": 0.27, "La 4f": 0.07, "Tc 4d": 0.64, "Ge 4s": 0.019, "Ge 4p": 0.21}}, "ground_state": {"method": "r²SCAN", "program": "our DFT code", "energy_above_hull_meV_per_atom": 0, "magnetic_order": "none"}, "notes_on_the_results": {"notes": ["Within 1.5 eV of the Fermi level the density of states, per eV and atom and averaged over about 0.1 eV, is highest (1.32) at −1.20 eV. It stays above half of that from −2.93 to −0.12 eV, which reaches beyond those 1.5 eV. Within 1.5 eV of the Fermi level it is lowest (0.32) at +0.85 eV."]}, "run_times": {"this_property": ["Our DFT code, r²SCAN single point with density of states (7 atoms, 9×9×9 k-mesh, 16×16×16 k-mesh for the density of states): 45 s on 16 vCPUs (Intel Xeon)."]}}